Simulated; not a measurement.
{"formula": "Mg3Rh3Ge", "space_group": "R-3m", "property": "orbital make-up of the electronic states", "method": {"name": "r²SCAN, with Löwdin's projections of the states", "program": "our DFT code", "known_error": "In our tests on 61 crystals, our DFT code and VASP agreed within 0.05 eV on a centre and 1 point on a share nine times in ten, but another choice of orbitals often changes a share by 10 to 60% of itself, and typically moves a centre by 0.1 eV, or by 0.3 for an early metal's d and 0.7 for a metal's p."}, "notes": ["Our DFT code projects the states on free atoms' orbitals, made orthogonal by Löwdin's method, and our own script averages over energy, so counts and shares are approximate.", "A shell's centre is the mean energy of the middle 80% of its filled states, over all its element's atoms, and its marks are the means around their 10% and 90% points. Its count includes its share of the bonds, so a formally empty shell has one too.", "Energies are from the Fermi level, and states are counted down to −12 eV, or −17 for Ge 4s and Ge 4p. A shell may have gaps between its marks, so its centre is a mean and needn't be a level. Weight in a distant band can pull a mark far out, and the centre too.", "Densities of states are of both spins, and are converged to about 5%, except beside narrow peaks and in dips. Those at the Fermi level are averaged over about 0.1 eV, so beside a steep edge they take in its tail.", "The rest of the states lies in shells that aren't named, such as most elements' outer s, or in no orbital, as between the atoms. Most metals' empty p shells aren't projected on, so their neighbours' counts and shares take in part of that weight."], "values": {"filled_shells": {"Rh 4d": {"electrons_per_atom": 8.8, "centre_eV": -2.44, "lower_mark_eV": -4.2, "upper_mark_eV": -1.2}, "Ge 4s": {"electrons_per_atom": 1.5, "centre_eV": -9.33, "lower_mark_eV": -10.1, "upper_mark_eV": -5.0}, "Ge 4p": {"electrons_per_atom": 3.1, "centre_eV": -3.77, "lower_mark_eV": -5.7, "upper_mark_eV": -1.0}}, "states_at_the_fermi_level_per_eV_per_atom": 0.16, "mean_states_per_eV_per_atom_in_ranges_from_the_fermi_level": {"−1.5 to 0 eV": 0.61, "−0.3 to 0 eV": 0.19, "0 to 0.3 eV": 0.15, "0 to 1.5 eV": 0.33}, "shares_at_the_fermi_level_percent": {"Rh 4d": 42, "Ge 4p": 26, "Ge 4s": 1, "the rest": 32}, "states_at_the_fermi_level_per_eV_per_atom_of_its_element": {"Rh 4d": 0.16, "Ge 4s": 0.009, "Ge 4p": 0.29}}, "structure": {"cell": {"a": 8.457, "c": 5.41}, "sites": [["Mg", "9d", 0.5, 0, 0.5], ["Rh", "9e", 0.5, 0, 0], ["Ge", "3b", 0, 0, 0.5]], "relaxed_in": "r²SCAN", "starting_structure": "a calculated one from the Alexandria database"}, "ground_state": {"method": "r²SCAN", "program": "our DFT code", "energy_above_hull_meV_per_atom": 22, "magnetic_order": "none"}, "notes_on_the_results": {"notes": ["Within 1.5 eV of the Fermi level the density of states, per eV and atom and averaged over about 0.1 eV, is highest (2.15) at the lower end of that range. Within 1.5 eV of the Fermi level it is lowest (0.15) at +0.20 eV."]}, "run_times": {"this_property": ["Our DFT code, r²SCAN single point with density of states (7 atoms, 8×8×8 k-mesh, 15×15×15 k-mesh for the density of states): 13 s on 16 vCPUs (AMD EPYC)."]}}